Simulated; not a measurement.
{"case": "Zn in place of Ga or In at the interface of In₀.₅Ga₀.₅As on InP(001)", "method": "The results below are calculated by density functional theory, and not measured. Each follows the name of its functional. The learned potential PET-MAD relaxed 101 starting structures. From its lowest and displacements of the best, r²SCAN in our DFT code (PAW, 500 eV, Gaussian smearing of 0.1 eV) relaxed 22 to 0.02 eV/Å on a shifted 3×3 k-mesh, and gave the listed sites' values on 7×7. The cell keeps the clean superlattice's size. HSE06, also in our DFT code, ran on the whole cell at r²SCAN's structures. Its value is its difference from r²SCAN on 2×2, added to r²SCAN's. Taking that on 2×2 with another shift instead moves the energies and shifts that are given by up to 0.01 eV. For 2 of HSE06's sites our DFT code warned that a state with a gap or unpaired electrons might lie lower, which wasn't pursued. Band edges are the bulk crystal's in the same functional, placed in the cell by the potential at its atoms. For the lower density, only each region's lowest site, and any undistorted rival of a distorted one, were relaxed again by r²SCAN in a wider cell, with spin where they had it and values on 4×4. The meshes leave a change of under about 0.03 eV between the densities unresolved. A site has spin only where a moment is given. Nothing has spin–orbit coupling.", "check_against_measurements": "Eight partition energies, of B, P and As between Si or Ge and SiGe and of Be and Zn at junctions on GaAs and InP, were compared with values worked out from measured concentrations, after scaling to the measured alloy where that differed. r²SCAN had the preferred side right in all eight and missed them by 0.05 eV (root mean square), and HSE06 by 0.07 eV, against 0.12 eV for guessing no preference. Arsenic was tested only against Ge, and the values on Si are means over two ordered alloys, of which that with 25% Ge gave P no preference. No measurement tested the segregation energies to the interface itself, the shifts, the offsets, any interstitial, any other dopant or host, or any other sort of junction.", "numerical_checks": "In 13 cases at such junctions, r²SCAN single points in VASP came within 0.02 eV of our DFT code's for one segregation energy each and any shift, and a finer k-mesh moved those by up to 0.02 eV. A longer search found no lower site for that energy. In eight more, with Li, Na, Cu, Br, Tl, Pb, Sc and Cd, r²SCAN in VASP came within 0.03 eV.", "limits": "This is one ordered interface at 0 K, with one dopant atom in each cell. It has no steps, dislocations, vacancies, clusters or second phases, which can dominate a real sample, and nothing tests whether so much of the dopant would dissolve.", "interface": "Calculated figures here are r²SCAN's, unless another method is named. The cell is a coherent (001) superlattice of 28 Å of InP and 31 Å of In₀.₅Ga₀.₅As, in the zinc-blende structure, at r²SCAN's lattice constant of InP (a = 5.907 Å). The In₀.₅Ga₀.₅As is stretched by 0.3% in the plane. The In₀.₅Ga₀.₅As is an ordered stand-in for the random alloy, in which every As has two In and two Ga neighbours. Its cations have the CuAu order, along an axis in the interface's plane. At both interfaces the InP ends in In, which bonds to As. The atoms and the period were relaxed in r²SCAN from the ideal lattice's sites. No intermixed or stepped interface was tried, and there are no dislocations.", "definitions": "The segregation energy is that of the cell with Zn on the lowest site found at the interface, less that with it on the lowest found in one side's interior, both in place of Ga or In. It is negative where the dopant prefers the interface, which reaches from about 4.0 Å under the boundary to 3.0 Å over it. The boundary is the height at which InP, below, meets In₀.₅Ga₀.₅As. The energies in sites count from that lowest site at the interface. Every cell is neutral and has one dopant, so in an interior too the dopants form a sheet. Its carriers can pass to the other side, 1 to 2 nm away, so that reference isn't a bulk crystal's at a set Fermi level. The shift is the rise that the dopant gives to the bands of In₀.₅Ga₀.₅As against those of InP, from the electrostatic potential at each side's deep atoms, followed along its slope to the boundary. Only one of the cell's two interfaces is doped. An offset is the edge of In₀.₅Ga₀.₅As less that of InP. Sites that replace different atoms are compared at the chemical potentials that the crystals InP, InAs and GaAs set. It wasn't tried in place of P or As or as an interstitial, where it may lie lower.", "dopant_density_in_1e14_per_cm2": 1.43, "segregation_energy_eV": {"from the interior of InP": {"r2SCAN": -0.2, "HSE06": -0.25}, "from the interior of In₀.₅Ga₀.₅As": {"r2SCAN": 0.04, "HSE06": 0.04}}, "band_offset_shift_eV": {"r2SCAN": null, "HSE06": null}, "lowest_site_at_the_interface": {"relaxed_in": "r2SCAN", "place": "the second atomic layer of In₀.₅Ga₀.₅As", "sort": "in place of Ga", "height_over_the_boundary_A": 2.3, "neighbours": "4 As at 2.45 to 2.46 Å", "replaces_atom": 83}, "partition_energy_eV": {"inside In₀.₅Ga₀.₅As less inside InP": {"r2SCAN": -0.24, "HSE06": -0.3}}, "band_offsets_eV": {"r2SCAN": {"clean": {"valence": 0.36, "conduction": -0.4}}, "HSE06": {"clean": {"valence": 0.4, "conduction": -0.36}}}, "at_a_lower_density_in_r2SCAN": {"dopant_density_in_1e14_per_cm2": 0.72, "segregation_energy_eV": {"from the interior of InP": -0.16, "from the interior of In₀.₅Ga₀.₅As": 0.04}, "band_offset_shift_eV": null, "neighbours_at_the_interface": "4 As at 2.46 to 2.47 Å"}, "sites": [{"relaxed_in": "r2SCAN", "place": "the interior of InP", "sort": "in place of In", "height_over_the_boundary_A": -15.6, "neighbours": "4 P at 2.40 to 2.41 Å", "replaces_atom": 33, "counts_as_the_interface": false, "energy_eV": {"r2SCAN": 0.2, "HSE06": 0.25}}, {"relaxed_in": "r2SCAN", "place": "the seventh atomic layer of InP", "sort": "in place of In", "height_over_the_boundary_A": -9.7, "neighbours": "4 P at 2.40 to 2.41 Å", "replaces_atom": 49, "counts_as_the_interface": false, "energy_eV": {"r2SCAN": 0.19}}, {"relaxed_in": "r2SCAN", "place": "the third atomic layer of InP", "sort": "in place of In", "height_over_the_boundary_A": -3.8, "neighbours": "4 P at 2.40 to 2.41 Å", "replaces_atom": 65, "counts_as_the_interface": true, "energy_eV": {"r2SCAN": 0.11}, "band_offset_shift_eV": {"r2SCAN": null}}, {"relaxed_in": "r2SCAN", "place": "the first atomic layer of InP", "sort": "in place of In", "height_over_the_boundary_A": -0.9, "neighbours": "2 P at 2.38 Å and 2 As at 2.49 Å", "replaces_atom": 73, "counts_as_the_interface": true, "energy_eV": {"r2SCAN": 0.03, "HSE06": 0.06}, "band_offset_shift_eV": {"r2SCAN": null, "HSE06": null}}, {"relaxed_in": "r2SCAN", "place": "the first atomic layer of InP", "sort": "in place of In", "height_over_the_boundary_A": -0.8, "neighbours": "2 P at 2.39 Å and 2 As at 2.50 Å", "replaces_atom": 75, "counts_as_the_interface": true, "energy_eV": {"r2SCAN": 0.06}, "band_offset_shift_eV": {"r2SCAN": null}}, {"relaxed_in": "r2SCAN", "place": "the second atomic layer of In₀.₅Ga₀.₅As", "sort": "in place of In", "height_over_the_boundary_A": 2.2, "neighbours": "4 As at 2.46 to 2.48 Å", "replaces_atom": 81, "counts_as_the_interface": true, "energy_eV": {"r2SCAN": 0.03}, "band_offset_shift_eV": {"r2SCAN": null}}, {"relaxed_in": "r2SCAN", "place": "the second atomic layer of In₀.₅Ga₀.₅As", "sort": "in place of Ga", "height_over_the_boundary_A": 2.3, "neighbours": "4 As at 2.45 to 2.46 Å", "replaces_atom": 83, "counts_as_the_interface": true, "energy_eV": {"r2SCAN": 0.0, "HSE06": 0.0}, "band_offset_shift_eV": {"r2SCAN": null, "HSE06": null}}, {"relaxed_in": "r2SCAN", "place": "the interior of In₀.₅Ga₀.₅As", "sort": "in place of Ga", "height_over_the_boundary_A": 14.0, "neighbours": "4 As at 2.46 to 2.47 Å", "replaces_atom": 115, "counts_as_the_interface": false, "energy_eV": {"r2SCAN": -0.04, "HSE06": -0.04}}, {"relaxed_in": "r2SCAN", "place": "the interior of In₀.₅Ga₀.₅As", "sort": "in place of In", "height_over_the_boundary_A": 14.0, "neighbours": "4 As at 2.46 to 2.47 Å", "replaces_atom": 113, "counts_as_the_interface": false, "energy_eV": {"r2SCAN": -0.01}}], "change_in_an_electrons_potential_energy": {"about": "In r²SCAN, with the dopant on that lowest site: the median over the other atoms in slices of 4 Å, against the deep atoms of InP.", "height_over_the_boundary_A": [-26, -22, -19, -14, -10, -6, -2, 2, 6, 10, 14, 18, 22, 26, 29], "eV": [-0.08, -0.05, -0.03, 0.0, 0.04, 0.08, 0.13, 0.18, 0.06, -0.05, -0.1, -0.12, -0.12, -0.11, -0.1]}, "why_null": ["For r²SCAN's shift, HSE06's shift, the lower density's shift and a shift in sites: the doped cell has a partly filled band or bent bands, so that the shift depends on where it's read."], "structures": {"about": "Cartesian positions in Å, both relaxed in r²SCAN. The doped one has the lowest site at the interface, and began from PET-MAD's relaxed structure. Atoms count from 1.", "cell": [[8.3534, 0.0, 0.0], [0.0, 8.3534, 0.0], [0.0, 0.0, 59.037]], "boundary_z": 28.12, "clean": ["In 0.000 0.000 0.768", "In 4.177 4.177 0.768", "In 4.176 0.000 0.716", "In 0.000 4.177 0.716", "P 2.101 0.021 2.221", "P 6.277 4.197 2.221", "P 6.252 -0.022 2.221", "P 2.076 4.154 2.221", "In 2.088 2.088 3.721", "In 6.265 6.264 3.720", "In 2.088 6.264 3.679", "In 6.265 2.088 3.679", "P 4.186 2.090 5.176", "P 0.010 6.267 5.176", "P 4.166 6.262 5.176", "P -0.011 2.085 5.176", "In 0.000 -0.001 6.656", "In 4.176 4.176 6.656", "In 4.176 -0.001 6.651", "In 0.000 4.176 6.650", "P 2.089 0.001 8.130", "P 6.266 4.178 8.130", "P 6.264 -0.003 8.130", "P 2.087 4.174 8.130", "In 2.088 2.087 9.609", "In 6.265 6.264 9.609", "In 2.088 6.264 9.604", "In 6.264 2.088 9.604", "P 4.177 2.088 11.083", "P 0.001 6.264 11.083", "P 4.175 6.264 11.083", "P -0.002 2.087 11.083", "In -0.001 -0.001 12.560", "In 4.176 4.176 12.560", "In 4.176 -0.001 12.560", "In 0.000 4.176 12.560", "P 2.088 -0.001 14.037", "P 6.264 4.176 14.037", "P 6.265 -0.001 14.037", "P 2.088 4.176 14.037", "In 2.088 2.088 15.514", "In 6.264 6.264 15.514", "In 2.088 6.264 15.514", "In 6.264 2.088 15.514", "P 4.176 2.087 16.990", "P -0.001 6.263 16.990", "P 4.176 6.265 16.990", "P 0.000 2.089 16.990", "In -0.001 -0.001 18.465", "In 4.176 4.176 18.465", "In 4.176 -0.001 18.469", "In -0.001 4.176 18.469", "P 2.085 -0.002 19.944", "P 6.262 4.175 19.944", "P 6.267 0.001 19.944", "P 2.090 4.178 19.944", "In 2.087 2.088 21.418", "In 6.264 6.265 21.418", "In 2.088 6.265 21.423", "In 6.264 2.088 21.423", "P 4.173 2.078 22.897", "P -0.004 6.255 22.897", "P 4.178 6.275 22.898", "P 0.002 2.098 22.898", "In -0.001 0.000 24.353", "In 4.175 4.177 24.353", "In 4.176 0.000 24.395", "In -0.001 4.177 24.395", "P 2.066 -0.012 25.853", "P 6.242 4.165 25.853", "P 6.285 0.013 25.853", "P 2.109 4.189 25.853", "In 2.088 2.089 27.306", "In 6.264 6.266 27.306", "In 2.088 6.266 27.358", "In 6.265 2.089 27.358", "As 4.150 1.977 28.914", "As -0.026 6.154 28.914", "As 4.202 6.379 28.914", "As 0.026 2.202 28.914", "In -0.002 0.001 30.340", "In 4.175 4.178 30.341", "Ga 4.175 0.001 30.397", "Ga -0.001 4.178 30.397", "As 2.157 -0.106 31.833", "As 6.334 4.071 31.833", "As 6.193 0.108 31.834", "As 2.017 4.284 31.834", "In 2.087 2.089 33.274", "In 6.263 6.266 33.274", "Ga 2.087 6.266 33.320", "Ga 6.264 2.090 33.320", "As 4.248 2.003 34.763", "As 0.071 6.180 34.763", "As 4.103 6.353 34.763", "As -0.073 2.176 34.763", "In -0.001 0.001 36.225", "In 4.175 4.178 36.225", "Ga 4.176 0.001 36.231", "Ga -0.001 4.178 36.231", "As 2.169 -0.085 37.693", "As 6.346 4.092 37.693", "As 6.182 0.087 37.693", "As 2.005 4.264 37.694", "In 2.087 2.089 39.156", "In 6.264 6.266 39.156", "Ga 2.087 6.266 39.161", "Ga 6.264 2.089 39.162", "As 4.258 2.006 40.624", "As 0.081 6.183 40.624", "As 4.094 6.350 40.624", "As -0.083 2.173 40.624", "In -0.001 0.001 42.090", "In 4.176 4.178 42.090", "Ga 4.175 0.001 42.090", "Ga -0.001 4.178 42.090", "As 2.171 -0.082 43.555", "As 6.347 4.094 43.555", "As 6.181 0.084 43.555", "As 2.004 4.261 43.555", "In 2.088 2.089 45.021", "In 6.264 6.266 45.021", "Ga 2.088 6.266 45.021", "Ga 6.265 2.089 45.021", "As 4.260 2.006 46.486", "As 0.083 6.183 46.486", "As 4.093 6.348 46.487", "As -0.084 2.171 46.487", "In -0.001 0.000 47.954", "In 4.176 4.177 47.954", "Ga 4.176 0.000 47.950", "Ga -0.001 4.177 47.950", "As 2.174 -0.081 49.417", "As 6.350 4.095 49.417", "As 6.178 0.083 49.417", "As 2.002 4.259 49.417", "In 2.088 2.089 50.886", "In 6.265 6.266 50.885", "Ga 2.088 6.265 50.879", "Ga 6.265 2.089 50.880", "As 4.263 2.015 52.348", "As 0.086 6.192 52.348", "As 4.090 6.338 52.348", "As -0.087 2.161 52.348", "In 0.000 0.000 53.837", "In 4.177 4.176 53.837", "Ga 4.176 0.000 53.791", "Ga 0.000 4.176 53.791", "As 2.195 -0.071 55.278", "As 6.372 4.106 55.278", "As 6.158 0.070 55.277", "As 1.981 4.247 55.277", "In 2.088 2.088 56.770", "In 6.265 6.265 56.770", "Ga 2.088 6.264 56.714", "Ga 6.265 2.088 56.714", "As 4.289 2.114 58.197", "As 0.112 6.291 58.197", "As 4.064 6.239 58.197", "As -0.112 2.062 58.197"], "doped": ["In 0.002 -0.011 0.779", "In 4.178 4.165 0.779", "In 4.178 -0.012 0.726", "In 0.002 4.165 0.726", "P 2.103 0.010 2.230", "P 6.279 4.186 2.230", "P 6.254 -0.033 2.230", "P 2.078 4.143 2.230", "In 2.090 2.076 3.733", "In 6.267 6.253 3.733", "In 2.090 6.253 3.691", "In 6.267 2.076 3.691", "P 4.188 2.079 5.186", "P 0.012 6.256 5.186", "P 4.168 6.250 5.186", "P -0.008 2.074 5.186", "In 0.001 -0.012 6.669", "In 4.178 4.165 6.669", "In 4.178 -0.012 6.663", "In 0.001 4.165 6.663", "P 2.091 -0.009 8.141", "P 6.268 4.167 8.141", "P 6.265 -0.014 8.141", "P 2.089 4.163 8.141", "In 2.090 2.076 9.622", "In 6.266 6.253 9.622", "In 2.090 6.253 9.618", "In 6.266 2.077 9.618", "P 4.179 2.077 11.095", "P 0.002 6.254 11.095", "P 4.177 6.254 11.095", "P 0.000 2.076 11.095", "In 0.001 -0.012 12.575", "In 4.178 4.165 12.575", "In 4.178 -0.011 12.575", "In 0.001 4.165 12.574", "P 2.089 -0.011 14.050", "P 6.267 4.165 14.049", "P 6.267 -0.011 14.050", "P 2.089 4.165 14.049", "In 2.089 2.078 15.529", "In 6.267 6.253 15.529", "In 2.089 6.253 15.529", "In 6.267 2.078 15.529", "P 4.178 2.077 17.002", "P 0.001 6.252 17.004", "P 4.178 6.254 17.002", "P 0.001 2.079 17.004", "In 0.001 -0.011 18.481", "In 4.178 4.166 18.482", "In 4.178 -0.011 18.482", "In 0.001 4.166 18.488", "P 2.089 -0.012 19.955", "P 6.263 4.165 19.959", "P 6.266 -0.009 19.955", "P 2.092 4.167 19.960", "In 2.092 2.076 21.436", "In 6.264 6.257 21.436", "In 2.092 6.257 21.441", "In 6.263 2.076 21.440", "P 4.175 2.067 22.915", "P -0.001 6.252 22.906", "P 4.180 6.268 22.916", "P 0.003 2.082 22.906", "In 0.001 -0.010 24.380", "In 4.177 4.167 24.376", "In 4.178 -0.009 24.424", "In 0.001 4.167 24.394", "P 2.067 -0.019 25.878", "P 6.258 4.154 25.855", "P 6.289 0.001 25.878", "P 2.097 4.180 25.855", "In 2.111 2.093 27.330", "In 6.245 6.242 27.329", "In 2.108 6.245 27.379", "In 6.248 2.090 27.380", "As 4.155 1.946 28.933", "As -0.025 6.158 28.932", "As 4.200 6.391 28.933", "As 0.027 2.181 28.933", "In 0.000 -0.007 30.399", "In 4.178 4.169 30.283", "Zn 4.178 -0.007 30.410", "Ga 0.001 4.171 30.401", "As 2.176 -0.131 31.843", "As 6.324 4.068 31.834", "As 6.178 0.112 31.844", "As 2.032 4.268 31.834", "In 2.085 2.058 33.252", "In 6.274 6.278 33.252", "Ga 2.072 6.264 33.306", "Ga 6.287 2.073 33.306", "As 4.255 1.995 34.752", "As 0.069 6.157 34.772", "As 4.104 6.343 34.752", "As -0.063 2.179 34.773", "In 0.002 -0.008 36.204", "In 4.179 4.169 36.203", "Ga 4.179 -0.007 36.207", "Ga 0.002 4.169 36.234", "As 2.173 -0.095 37.682", "As 6.343 4.080 37.692", "As 6.185 0.078 37.682", "As 2.015 4.256 37.692", "In 2.092 2.078 39.143", "In 6.266 6.259 39.143", "Ga 2.092 6.260 39.150", "Ga 6.265 2.077 39.150", "As 4.260 1.993 40.619", "As 0.083 6.173 40.615", "As 4.097 6.342 40.619", "As -0.080 2.163 40.615", "In 0.002 -0.009 42.081", "In 4.179 4.168 42.081", "Ga 4.179 -0.009 42.086", "Ga 0.002 4.168 42.081", "As 2.172 -0.093 43.551", "As 6.350 4.083 43.549", "As 6.185 0.074 43.551", "As 2.007 4.251 43.549", "In 2.090 2.080 45.017", "In 6.267 6.255 45.017", "Ga 2.090 6.255 45.018", "Ga 6.268 2.079 45.018", "As 4.262 1.996 46.483", "As 0.085 6.173 46.484", "As 4.096 6.336 46.483", "As -0.081 2.160 46.484", "In 0.002 -0.010 47.954", "In 4.179 4.166 47.955", "Ga 4.179 -0.010 47.949", "Ga 0.002 4.166 47.950", "As 2.176 -0.092 49.417", "As 6.353 4.084 49.418", "As 6.181 0.071 49.417", "As 2.005 4.247 49.418", "In 2.091 2.078 50.889", "In 6.267 6.254 50.889", "Ga 2.090 6.254 50.882", "Ga 6.267 2.077 50.882", "As 4.265 2.005 52.351", "As 0.088 6.182 52.351", "As 4.092 6.326 52.351", "As -0.084 2.149 52.351", "In 0.002 -0.011 53.843", "In 4.179 4.166 53.843", "Ga 4.179 -0.011 53.796", "Ga 0.002 4.165 53.796", "As 2.197 -0.081 55.283", "As 6.374 4.096 55.283", "As 6.160 0.058 55.283", "As 1.983 4.235 55.283", "In 2.090 2.077 56.779", "In 6.267 6.253 56.779", "Ga 2.090 6.254 56.722", "Ga 6.267 2.077 56.722", "As 4.291 2.103 58.204", "As 0.114 6.280 58.205", "As 4.066 6.227 58.204", "As -0.111 2.051 58.204"]}, "run_times": ["r²SCAN relaxation in our DFT code, 23 runs (160 atoms): 236 to 777 s each on 16 vCPUs (AMD EPYC).", "search of the dopant's sites with the learned potential PET-MAD (160 atoms): 151 s on 16 vCPUs (Intel Xeon).", "r²SCAN single point in our DFT code, 12 runs (2 to 160 atoms): 6 to 126 s each on 16 vCPUs (AMD EPYC).", "r²SCAN single point in our DFT code, 19 runs (160 atoms): 173 to 548 s each on 32 vCPUs (AMD EPYC).", "HSE06 single point in our DFT code, 10 runs (160 atoms): 180 to 233 s each on 32 vCPUs (AMD EPYC).", "HSE06 single point in our DFT code, 2 runs (2 atoms): 9 to 14 s each on 16 vCPUs (AMD EPYC).", "r²SCAN relaxation in our DFT code, 4 runs (320 atoms): 201 to 429 s each on 32 vCPUs (AMD EPYC).", "r²SCAN single point in our DFT code, 4 runs (320 atoms): 320 to 1,726 s each on 60 vCPUs (AMD EPYC, Intel Xeon).", "r²SCAN band edges of a bulk crystal in our DFT code, 4 runs (2 to 8 atoms): 5 to 19 s each on 16 vCPUs (AMD EPYC).", "HSE06 band edges of a bulk crystal in our DFT code, 2 runs (2 to 8 atoms): 9 to 37 s each on 16 vCPUs (AMD EPYC)."]}